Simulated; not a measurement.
{"formula": "Ti3Ir2Pt", "space_group": "P4/mmm", "property": "magnetic moments under pressure", "method": {"name": "r²SCAN, from cells of slightly less and more volume with the shape and atoms relaxed, at 0 K", "program": "dft", "known_error": "In our tests of r²SCAN on three strongly magnetic metals, the net moment's fall with pressure was within 12% of the measured one in two of them, but three times too small in YFe₂, and in 29 crystals whose d ln m/d ln V was 1 or more, another meta-GGA found no magnetic order in half, and typically differed by a factor of two in the rest."}, "notes": ["The values leave out spin–orbit coupling.", "The remaining notes are on the crystal's structure and ground state.", "r²SCAN can give a metal moments that are too large, or that the real one lacks, and can choose the wrong order."], "caution": "The crystal's structure or ground state is in some doubt; see the notes after the results.", "values": {"log_moment_slope_with_log_volume": 1.67, "hydrostatic_bulk_modulus_GPa": 225}, "structure": {"cell": {"a": 2.893, "c": 10.818}, "sites": [["Ti", "1a", 0, 0, 0], ["Ti", "2g", 0, 0, 0.3235], ["Ir", "2h", 0.5, 0.5, 0.1577], ["Pt", "1d", 0.5, 0.5, 0.5]], "relaxed_in": "r²SCAN", "starting_structure": "a calculated one from the Alexandria database"}, "ground_state": {"method": "r²SCAN", "program": "dft", "energy_above_hull_meV_per_atom": 24, "magnetic_order": "antiferromagnetic", "kind_of_order_is_decided_in_this_method": false}, "notes_on_the_results": {"notes": ["With 2% less and more volume (steps of 0.02 in ln V), and the shape and atoms relaxed, in the same magnetic order, the pressure changes by +4.72 and −4.29 GPa, which is a bulk modulus of 225 GPa. Each 1% of volume changes a by 0.34% and c by 0.31%.", "The integral of the spin density's size, which is 0.21 μB per atom, changes by −3.18% when squeezed and by +3.49% when stretched, so d ln m/d ln V is 1.67.", "The remaining notes are on the crystal's structure and ground state.", "The magnetic order is undecided, since the lowest states are too close to rank with confidence."]}, "run_times": {"this_property": ["r²SCAN relaxation in a fixed cell, 7 runs (12 atoms, 576 k-points, spin-polarised): from 18 s (1 step) to 49 s (4 steps) on 16 vCPUs (AMD EPYC), summing to 4.0 min."]}}